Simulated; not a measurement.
{"formula": "BiNi2ScO6", "space_group": "R3", "property": "band gap", "method": {"name": "HSE06, without phonons or spin–orbit coupling, but for the values that name the coupling", "program": "dft", "known_error": "In our tests on 44 magnetic insulators of 3d metals, HSE06 missed the measured gap, mostly an edge of absorption, by 0.7 eV on average, and was usually too wide."}, "notes": ["The least direct gap is taken within one spin.", "That is with the moments along c, and is only an estimate, since a magnet's band edges may be other states in the two methods.", "Coordinates of k are in the reciprocal axes of the conventional cell.", "The remaining notes are on the crystal's structure and ground state.", "r²SCAN+U can choose the wrong magnetic order, or give one to a crystal that really has none."], "structure": {"cell": {"a": 5.264, "c": 14.206}, "sites": [["Bi", "3a", 0, 0, 0], ["Ni", "3a", 0, 0, 0.2038], ["Ni", "3a", 0, 0, 0.7028], ["Sc", "3a", 0, 0, 0.4963], ["O", "9b", 0.0357, 0.6751, 0.7697], ["O", "9b", 0.0375, 0.3615, 0.2703]], "relaxed_in": "r²SCAN+U (U = 2.4 eV on Ni)", "starting_structure": "a calculated one from the Alexandria database"}, "values": {"band_gap_eV": 2.41, "gap_type": "indirect", "valence_top_at": "zone-boundary point k = (0.5, 0, 0.5)", "conduction_bottom_at": "Γ", "least_direct_gap_eV": 2.52, "least_direct_gap_at": "Γ", "band_gap_with_spin_orbit_eV": 2.42, "sizes_of_the_largest_moments_within_atomic_spheres_μB": {"Ni": 1.7}}, "ground_state": {"method": "r²SCAN+U", "program": "dft", "energy_above_hull_meV_per_atom": 7, "band_gap_eV": 1.52, "band_gap_with_spin_orbit_eV": 1.54, "magnetic_order": "ferrimagnetic"}, "notes_on_the_results": {"notes": ["Both edges belong to the spin of the positive moments.", "The gap with spin–orbit coupling is HSE06's, plus the 0.01 eV that the coupling adds to the gap in r²SCAN+U on this structure.", "The remaining notes are on the crystal's structure and ground state.", "Its opposed Ni moments are equal, as in an antiferromagnet, and it counts as ferrimagnetic only because no symmetry relates their sites."]}, "run_times": {"this_property": ["HSE06 single point with band energies (10 atoms, 4×4×4 k-mesh, bands at 1 k-point, spin-polarised): 40 s on 16 vCPUs (AMD EPYC)."]}}